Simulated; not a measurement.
{"formula": "MgZr2Rh4Zn", "space_group": "R-3m", "property": "optical response and colour of a metal", "method": {"name": "r²SCAN", "program": "dft", "known_error": "In our tests on 21 metals, its reflectance near 633 nm missed the measured one by 4 percentage points in the median, but by 19 to 28 in copper, TiN and AuAl₂, and in an earlier test by 38 in VN."}, "notes": ["The spectrum is that of independent particles, without local fields or spin–orbit coupling. The free electrons' damping isn't calculated, but taken as 0.1 eV. The transitions between bands are smeared by 0.1 eV, and their lifetimes, which would smooth peaks and dips, are left out.", "A reflectance is a flat surface's at normal incidence, and the colour is that of its mirror reflection in daylight. They and ε are means over polarisations. The film is free-standing and has that mean ε, and the sunlight is AM1.5G. The sphere is far smaller than the wavelength, and a value for a range is a mean over photon energy. The dip is the lowest clear local minimum from 390 to 750 nm, and its place is only rough.", "The lowest plasmon is taken as the first energy at which ε₁ rises through zero with an ε₂ under 2, or under 5 if that zero is sharp. The strongest peak of energy loss can lie far higher. Over 8 eV ε₁ often grazes zero, so the plasmon can be many eV wide, and another zero could have counted. Its energy hasn't been tested against measurement."], "values": {"unscreened_plasma_energy_of_free_electrons_eV": 3.21, "polarisation_of_plasmon_and_onset": "none, as they are those of the mean ε", "lowest_plasmon_eV": 13.74, "interband_onset_eV": null, "reflectance_percent": {"450 nm": 47, "550 nm": 41, "633 nm": 47, "650 nm": 52}, "permittivity_at_633_nm": {"ε1": -1.9, "ε2": 11}, "dip_in_reflectance": {"wavelength_nm": 580, "reflectance_percent": 34}, "interband_ε2": {"0.5 eV": 62, "0.75 eV": 64, "1 eV": 56, "1.25 eV": 41, "1.5 eV": 23, "2 eV": 9.7, "3 eV": 12, "5 eV": 13}, "plasmonic_quality_−ε1/ε2_at_633_nm": 0.18, "colour_CIELAB": {"L*": 71, "a*": -1, "b*": -6, "C*": 6}, "sunlight_absorbed_by_an_opaque_piece_percent": 43, "daylight_through_a_10_nm_film_percent": 34, "width_of_hyperbolic_range_eV": 0.0, "absorption_of_a_small_sphere_in_water_um2_per_um3": {"400 to 700 nm": 15, "700 to 1350 nm": 4.9}, "mean_interband_ε2_from_800_to_2500_nm": 50}, "structure": {"cell": {"a": 4.463, "c": 21.871}, "sites": [["Mg", "3a", 0, 0, 0], ["Zr", "6c", 0, 0, 0.2482], ["Rh", "6c", 0, 0, 0.1252], ["Rh", "6c", 0, 0, 0.3753], ["Zn", "3b", 0, 0, 0.5]], "relaxed_in": "r²SCAN", "starting_structure": "a calculated one from the Alexandria database"}, "ground_state": {"method": "r²SCAN", "program": "dft", "energy_above_hull_meV_per_atom": 3, "magnetic_order": "none"}, "notes_on_the_results": {"notes": ["The mean ε₁ first rises through zero at 0.39 eV, but with an ε₂ of 75 that is too damped to count as a plasmon. The lowest zero that is sharp, or has little loss, is the plasmon at 13.74 eV.", "Up to 8 eV, the mean ε₂ of the transitions between bands has local peaks of 17 at 2.5 eV and 20 at 3.7 eV. It is already over 1 at 0.3 eV, the lowest energy that is looked at, so no onset is given. A clear window, in which it stays under 1 just above the plasmon, is looked for only where the plasmon lies under 5 eV.", "Between 0.5 and 5 eV, a small sphere of it in water absorbs with its most prominent peak at 2.00 eV, where its cross-section for each volume is 20 μm² per μm³ and ε is −0.67 + 9.9i for the polarisation that absorbs most. By 5 eV that cross-section has risen further, to 42. The sphere's plasmon needs ε₁ near −3.5 and a small ε₂.", "From 4.32 eV to 4.43 eV, ε₁ is negative for one polarisation and positive for another. But to count as hyperbolic it has to be larger in size than ε₂ in both, and no such range is 0.05 eV wide. Within that stretch it comes nearest at 4.36 eV, where ε is −0.37 + 13i across c and 0.17 + 13i along c."]}, "run_times": {"this_property": ["r²SCAN single point with independent-particle optics (8 atoms, 500 k-points, 127 bands, k·p interpolation between the k-points): 59 s on 4 vCPUs (AMD EPYC)."]}}